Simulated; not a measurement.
{"formula": "Zn2SnO4", "space_group": "P4_122", "property": "point defect", "of": {"defect": "interstitial Sn"}, "method": {"name": "DD-RSH-CAM supercell at one k-point, with the atoms relaxed from where r²SCAN left them after a search in PBEsol, and corrected for its size, with r²SCAN's changes of energy in a larger supercell of 280 atoms", "program": "VASP 6.6.1, with our DFT code for the band gap and the permittivities, and pydefect 0.10.1 for the correction", "known_error": "This sort of defect wasn't checked systematically, but donors' levels deeper than 0.1 eV were 0.4 eV from measured ones on average, and anion vacancies' 0.2 eV; those tests had no larger supercell and no relaxation in the hybrid."}, "notes": ["In our tests on nine oxides of Zn, Cd or main-group metals, DD-RSH-CAM's gap was always wider than the measured one, by 0.7 eV on average. So this gap may be too wide, and levels may lie nearer one edge or both than is given.", "The remaining notes are on the crystal's structure and ground state.", "The gap of an oxide of Zn, Cd, In or tetravalent Sn in r²SCAN is often half the real one."], "caution": "Some of these results are doubtful; see the notes after them.", "structure": {"cell": {"a": 6.133, "c": 8.615}, "sites": [["Zn", "4a", 0, 0.2249, 0], ["Zn", "4c", 0.2538, 0.2538, 0.375], ["Sn", "4b", 0.5, 0.234, 0], ["O", "8d", 0.0102, 0.2554, 0.7561], ["O", "8d", 0.2574, 0.4776, 0.9901]], "relaxed_in": "r²SCAN", "starting_structure": "a calculated one from the Alexandria database"}, "values": {"host_band_gap_eV": 4.81, "stable_charges": null, "transition_levels": [{"charges": "+4/+2", "above_valence_band_eV": null, "below_conduction_band_eV": null}, {"charges": "+2/+1", "above_valence_band_eV": null, "below_conduction_band_eV": null}, {"charges": "+1/0", "above_valence_band_eV": null, "below_conduction_band_eV": null}]}, "ground_state": {"method": "r²SCAN", "program": "our DFT code", "energy_above_hull_meV_per_atom": 8, "magnetic_order": "none"}, "notes_on_the_results": {"notes": ["Charges from +4 to 0 were calculated, in a supercell of 112 atoms whose images lie 12.2 Å apart. There, at one mean-value k-point, away from Γ, VASP relaxed 38 defect structures with PBEsol, and then, with r²SCAN, the best at each charge that the defect held. A relaxation stops, often at its first step in the second functional, once it is predicted to gain under 4 meV more in the first or 8 meV in the second, and that gain is counted. One that runs out of steps may have up to 50 meV left. The size correction (after Kumagai and Oba) uses a static permittivity of 11.0.", "VASP then relaxed the perfect cell and five of the defect's structures in DD-RSH-CAM, on the same lattice. The perfect cell's atoms moved by up to 0.04 Å, which gained 0.48 eV, and the defect's structures were given the same moves beforehand. The valence-band top is the perfect cell's highest level, moved by r²SCAN's step from its k-point to the true top. The gap of 4.81 eV is DD-RSH-CAM's by our DFT code on r²SCAN's structure, plus the 0.08 eV by which relaxing widened it at the cell's k-point. These values leave out spin–orbit coupling, which hardly changes the ground state's gap. DD-RSH-CAM's share of exact exchange falls from 100% at short range to 24% at long range, which is the inverse of the crystal's electronic permittivity, and is half way between at 0.3 Å.", "With r²SCAN, VASP also relaxed the states that are stable or nearly so in a larger supercell, of 280 atoms whose images lie 16.2 Å apart, and corrected them likewise. That changed their energies by +0.03 eV at +4, −0.11 eV at +3 and +0.03 eV at +2. DD-RSH-CAM wasn't run in that cell, and its energies at those charges are given the same changes.", "As the Fermi level rises through the gap, the defect's charge seems to go from +4 to +2, then +1, then 0. (+4/+2) isn't settled: at a charge of +3, no state was found that holds its electron, but with a calculated band mass of 0.25 free-electron masses that would be bound too tightly for a hydrogen-like model. Whatever that state's energy, the charges +4 and +2 cross 4.18 eV above the valence-band top and 0.63 eV below the conduction-band bottom. The charge of +2 may not be stable at all, since the state at a charge of +3 may lie lower. (+2/+1) is shallow: no deeper state of its electron was found, and a hydrogen-like model with a calculated band mass of 0.25 free-electron masses binds it by roughly 0.11 eV. (+1/0) is shallow: no deeper state of its electron was found, and a hydrogen-like model with a calculated band mass of 0.25 free-electron masses binds it by roughly 0.028 eV. No negative state was found to be stable in the gap.", "Counting from the valence-band top, the study from r²SCAN's energies, in HSE06's gap of 3.3 eV, has (+4/+3) at 2.94 eV; (+3/+2) unsettled at 2.94 eV; (+2/+1) shallow, about 0.11 eV from the conduction-band bottom by a hydrogen-like model; (+1/0) shallow, about 0.028 eV from the conduction-band bottom by a hydrogen-like model. That puts (+4/+3) 0.32 eV below HSE06's conduction-band bottom. That study's energy at a charge of +3 isn't plain r²SCAN's, whose self-interaction tends to spread a carrier. The trapped electron's energy is taken from its orbital, as calculated in the same structure without that carrier. Not all of that study's levels are settled.", "At a charge of +2, it has 4 O at 2.02 to 2.40 Å, and one Zn atom has moved 1.6 Å away from it. At a charge of +4, it has 6 O at 2.01 to 2.10 Å, and one Zn atom has moved 2.9 Å away from it.", "In DD-RSH-CAM some of the charge is in a band at a charge of +1, so that state is left out.", "The defect's own relaxation in DD-RSH-CAM gained 0.06 eV at +4, 0.06 eV at +3 and 0.06 eV at +2. With self-interaction taken out, the study in r²SCAN traps an electron 0.32 eV from the conduction-band bottom, at a charge of +3. Methods can differ by half an eV or more on such a carrier, even on one structure.", "No run was made at a negative charge, since the search stops where PBEsol shows no level of the defect's own for more electrons, so such a state isn't ruled out.", "These further numbers aren't settled. States at a charge of +3 and +1 aren't counted, since some of the charge is in a band. If they are counted, then by DD-RSH-CAM's own states, at +4, +3, +2 and +1, (+4/+3) lies 0.96 eV below the conduction-band bottom, (+3/+2) lies 0.30 eV below the conduction-band bottom and (+2/+1) lies 0.01 eV inside the conduction band. The energy of so spread an electron depends on the cell. At its one k-point, the perfect crystal's lowest empty level lies 0.67 eV above the conduction-band bottom, and the electron gains up to 0.40 eV by exchange with itself.", "Only its likeliest places were calculated, so a lower one may have been missed. At a charge of +4 it has pushed one Zn so far that it may have taken that atom's site, and left that atom as the interstitial. The two may then cost less apart. Only the nearest neighbours are listed, so longer bonds may be left out."]}, "run_times": {"this_property": ["Our DFT code, r²SCAN DFPT permittivity and Born charges with their ground state (28 atoms, 54 k-points, further k-points of its own for the field's response): 70 s on 16 vCPUs (AMD EPYC).", "Our DFT code, RPA@r²SCAN dielectric matrix at one q-point with its ground state (28 atoms, 2 k-points, 1,352 empty bands, 150 eV screening cutoff): 41 s on 16 vCPUs (AMD EPYC).", "Our DFT code, DD-RSH-CAM single point (28 atoms, 32 k-points): 1.7 min on 16 vCPUs (AMD EPYC).", "Our DFT code, DD-RSH-CAM's screened stand-in single point with band energies (28 atoms, 32 k-points, bands at 2 k-points): 2.4 min on 16 vCPUs (AMD EPYC).", "Our DFT code, HSE06 single point with band energies (28 atoms, 32 k-points, bands at 2 k-points): 2.3 min on 16 vCPUs (AMD EPYC).", "Our DFT code, r²SCAN single point with band energies (28 atoms, 64 k-points, bands at 4 k-points): 20 s on 4 vCPUs (AMD EPYC).", "Our DFT code, r²SCAN DFPT Γ-point phonons, permittivity and Born charges with their ground state (28 atoms, 54 k-points, further k-points of its own for the field's response): 2.7 min on 16 vCPUs (AMD EPYC).", "pydefect, finite-size charge corrections, 44 runs: 2 to 4 s each on 4 vCPUs, summing to 1.9 min.", "Its runs, timed or not, include those on the perfect crystal, and the semilocal search for the defect's structures."]}}